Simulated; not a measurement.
{"formula": "MgHgBr2", "space_group": "R-3m", "property": "relaxed structure and formation energy", "method": {"name": "r²SCAN+rVV10", "program": "our DFT code"}, "notes": ["A learned potential took the relaxation's first steps, and DFT finished it. No distortion of lower symmetry was looked for, except any that an order of spins or orbitals brings, so the crystal may be unstable against one.", "The values with spin–orbit coupling rest on a further run, with no atom moved. All the others leave it out. In our tests on six compounds, our DFT code and VASP differed by 0.01 eV per atom on average in the coupling's effect on the formation energy.", "The hull is built from a list of measured and predicted phases of these elements, in the same method. Most of those were relaxed by a learned potential and then loosely by DFT, which in a few left the potential's cell as it was.", "The formation energy is relative to hcp Mg, solid Hg and solid Br₂.", "Our list of phases has no other structure of this formula, so none was compared.", "The gap of a halide in r²SCAN+rVV10 is typically 25 to 35% too narrow, by our tests.", "With spin–orbit coupling a gap in r²SCAN+rVV10 is usually too narrow, so it needn't be nearer the real one than the gap without."], "values": {"formation_energy_eV_per_atom": -1.178, "energy_above_hull_meV_per_atom": 104, "cohesive_energy_eV_per_atom": 2.56, "band_gap_eV": 2.42, "gap_is_direct": false, "least_direct_gap_eV": 2.82, "density_g_per_cm3": 5.0, "volume_Å3_per_atom": 31.93, "magnetic_order": "none", "formation_energy_with_spin_orbit_eV_per_atom": -1.154, "band_gap_with_spin_orbit_eV": 2.31, "least_direct_gap_with_spin_orbit_eV": 2.71, "dimensions_of_bonding": 3, "is_polar": false, "nearest_neighbours_Å": {"Mg–Br": 2.65, "Hg–Br": 3.68}, "neighbours": {"Mg": "6 Br at 2.65 Å [MgBr₆ octahedron]", "Hg": "2 Br at 3.68 Å (180° apart) [12 more Br at 5.26 Å]", "Br": "3 Mg at 2.65 Å and 1 Hg at 3.68 Å"}, "shortest_distances_of_other_pairs_Å": {"Mg–Mg": 3.77, "Hg–Hg": 3.77}, "lowest_mixture_of_other_formulas": [{"formula": "MgBr2", "space_group": "P-3m1", "share_of_atoms": 0.75, "formation_energy_eV_per_atom": -1.71, "structure_is_from": "the Materials Project"}, {"formula": "Hg", "share_of_atoms": 0.25}], "energy_above_that_mixture_meV_per_atom": 104}, "structure": {"cell": {"a": 3.767, "c": 31.182}, "sites": [["Mg", "3a", 0, 0, 0], ["Hg", "3b", 0, 0, 0.5], ["Br", "6c", 0, 0, 0.3821]], "relaxed_in": "r²SCAN+rVV10", "before_relaxation": {"source": "a calculated one from the Alexandria database", "space_group": "R-3m", "cell": {"a": 3.855, "c": 35.636}, "sites": [["Mg", "3a", 0, 0, 0], ["Hg", "3b", 0, 0, 0.5], ["Br", "6c", 0, 0, 0.3759]]}}, "notes_on_the_results": {"notes": ["Through its 6 Br, Mg shares edges with 6 Mg. That count leaves out Hg.", "The crystal's strongest bonds, judged by their lengths, formed layers before its relaxation, and now form a three-dimensional network. A bond that joins them, Hg–Br, has shortened from 4.42 to 3.68 Å.", "No moments survive from a start with parallel spins.", "The band gap is indirect, from a point near k = (0.33, 0.33, 0) to the zone-boundary point k = (0.5, 0, 0.5). The least direct gap lies at the zone-boundary point k = (0.5, 0, 0.5). Here k is in the reciprocal axes of the conventional cell."], "on_the_method": {"known_error": "On compounds with a large volume per atom in our tests, it missed measured formation enthalpies by 0.06 eV per atom and volumes by 1.7% on average. Its competing phases and elements may have used any of our builds. Put on one zero, their energies agreed within 0.13 meV per atom in nine of ten, but about one magnetic run in fifty ended in another state."}}, "run_times": {"relaxation_and_ground_state": ["The learned potential PET-MAD, first guess at the structure, which DFT may not use (4 atoms): 11 s on 4 vCPUs (AMD EPYC).", "Our DFT code, r²SCAN+rVV10 single point, 2 runs (4 atoms): 4 s (64 k-points) and 8 s (100 k-points, spin-polarised) on 4 vCPUs (Intel Xeon).", "Our DFT code, r²SCAN+rVV10 relaxation, 2 runs (4 atoms): 12 s (100 k-points, 6 steps) and 13 s (432 k-points, 3 steps) on 4 vCPUs (Intel Xeon).", "Our DFT code, r²SCAN+rVV10 single point with band energies, 2 runs (4 atoms, 100 k-points): 8 s (bands at 40 k-points) and 11 s (bands at 61 k-points) on 4 vCPUs (Intel Xeon).", "Our DFT code, r²SCAN+rVV10+SOC single point with band energies (4 atoms, 64 k-points, bands at 9 k-points): 8 s on 4 vCPUs (Intel Xeon).", "Our DFT code, r²SCAN+rVV10+SOC single point with band energies (4 atoms, 64 k-points, with a search for the band edges over many further k-points): 7 s on 16 vCPUs (Intel Xeon).", "Together these used 6.9 vCPU-minutes."]}}